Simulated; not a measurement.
{"formula": "Zr3Au4Sn4", "space_group": "I-42m", "property": "band gap under pressure", "method": {"name": "r²SCAN, from cells of slightly less and more volume with the shape and atoms relaxed, at 0 K", "program": "dft", "known_error": "In our tests of r²SCAN on nine mostly stiff crystals without moments, the gap's dE/d ln V was on average 1.0 eV from the measured one and its dE/dP 7 meV per GPa, though a soft crystal's error per GPa can be many times that."}, "notes": ["The slopes leave out spin–orbit coupling, which can change them.", "The remaining notes are on the crystal's structure and ground state.", "In an intermetallic compound, boride, carbide or silicide of a transition metal, the gap in r²SCAN can be too wide as well as too narrow."], "caution": "Some of these results are doubtful; see the notes after them.", "structure": {"cell": {"a": 6.448, "c": 12.866}, "sites": [["Zr", "2a", 0, 0, 0], ["Zr", "4d", 0, 0.5, 0.25], ["Au", "8i", 0.2394, 0.2394, 0.1274], ["Sn", "4c", 0, 0.5, 0], ["Sn", "4e", 0, 0, 0.2651]], "relaxed_in": "r²SCAN", "starting_structure": "a calculated one from the Open Quantum Materials Database"}, "values": {"gap_slope_with_pressure_meV_per_GPa": 8.7, "gap_slope_with_log_volume_eV": -0.89, "least_direct_gap_slope_with_log_volume_eV": -1.14, "hydrostatic_bulk_modulus_GPa": 102}, "ground_state": {"method": "r²SCAN", "program": "dft", "energy_above_hull_meV_per_atom": 0, "band_gap_eV": 0.5, "band_gap_with_spin_orbit_eV": 0.48, "magnetic_order": "none"}, "notes_on_the_results": {"notes": ["With 2% less and more volume (steps of 0.02 in ln V), and the shape and atoms relaxed, the pressure changes by +2.14 and −1.95 GPa, which is a bulk modulus of 102 GPa. Each 1% of volume changes a by 0.32% and c by 0.36%.", "The r²SCAN gap changes by +19 meV when squeezed and by −17 meV when stretched, so dE/d ln V is −0.89 eV and dE/dP is 8.7 meV per GPa.", "The least direct gap changes by +23 meV when squeezed and by −23 meV when stretched, so its dE/d ln V is −1.14 eV and its dE/dP is 11.2 meV per GPa.", "A slope of under 1 eV in the volume is within the method's error, so even its sign is unsure."]}, "run_times": {"this_property": ["r²SCAN relaxation in a fixed cell, 5 runs (11 atoms, 147 k-points): from 10 s (4 steps) to 16 s (1 step) on 16 vCPUs, summing to 64 s.", "r²SCAN single point with band energies, 3 runs (11 atoms, bands at 33 k-points): from 40 s (75 k-points) to 46 s (5×5×5 k-mesh) on 4 vCPUs (Intel Xeon), summing to 2.2 min.", "Together these used 26 vCPU-minutes."]}}